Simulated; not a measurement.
{"material": "Mo₀.₂₅W₀.₇₅Se₂ on HfNCl", "family": "stacked monolayers of unlike semiconductors", "design": {"first": "HfNCl", "second": "Mo0.25W0.75Se2"}, "what": "The band offsets of one monolayer on another. The barrier for an electron is the second sheet's conduction edge less the first's, and for a hole the first's valence edge less the second's. Where a sheet's two faces are of different elements, the one named last faces the other sheet. A polar sheet's free structure may be given either way up. No sheet's stability was tested. Structures are Cartesian, in Å.", "method": "Each free sheet is relaxed in r²SCAN+rVV10 within its structure type, after a rough relaxation in PBEsol. Its band edges against the vacuum are HSE06's, with r²SCAN's shift by spin–orbit coupling. A slightly strained common cell, relaxed in r²SCAN+rVV10, adds the dipole that joining makes. It stands for a twisted or incommensurate stack, on which the spacing and binding depend. The sheets' mixing of states and screening of each other are left out, as are excitons, and an alloy is one ordered cell. All is in VASP, without spin polarisation.", "check_against_measurements": {"summary": "No barrier for electrons was scored against a measurement in this family. Five between dichalcogenides of Mo, W or Pt were missed by 0.07 eV on average (Baranowski 2017, Li 2021, Catanzaro 2023, Zhao 2024, Zhang 2025). The one that was found for another sheet, from MoS₂ into BN, is converted from two measurements for holes that disagree (Xing 2020, Huberich 2026), and the calculation is 1.3 eV under their mean. The barrier for holes failed its check, mostly through doubtful measurements that it missed by up to 2.8 eV, as from WSe₂ into SnS₂ (Zribi 2019). It was 0.4 to 0.5 eV too small into BN from three dichalcogenides (Ulstrup 2019, Sushko 2020, Magorrian 2022), and 0.4 too large from MoSe₂ into PbI₂ (Xiao 2020). From WS₂ into GaS it is 0.97 eV, against 0.58 for stoichiometric GaS and 0.92 for a sulphur-poor film (Lu 2021). The least change below is a guess from those misses. No binding energy was checked.", "properties": {"barrier for electrons": {"bar": "unchecked", "least_change_taken_as_resolved": "0.6 eV"}}, "failed": {"barrier for holes": "an error in a change of 1.12 eV, against a bar of 0.35 and 1.07 for predicting no change, mostly through three doubtful measurements among nine"}}, "caution": "Some of these results are doubtful; see the notes after them.", "first": {"name": "HfNCl", "formula": "HfNCl", "structure_type": "like β-ZrNCl", "edges_against_the_facing_vacuum_eV": {"r2SCAN": {"valence": -6.909, "conduction": -4.247}, "HSE06": {"valence": -7.413, "conduction": -4.01}, "HSE06_with_spin_orbit_shift": {"valence": -7.421, "conduction": -4.048}}, "edges_in_this_cell's_zone": ["0.06 Å⁻¹ from Γ", "K"], "gap_eV": 3.373, "least_direct_gap_eV": 3.602, "vacuum_rise_from_far_to_facing_side_eV": -0.0, "before_relaxing": {"symbols": ["Cl", "Hf", "N", "N", "Hf", "Cl"], "cell": [[3.62, 0.0, 0.0], [-1.81, 3.135012, 0.0], [0.0, 0.0, 20.081532]], "positions": [[1.81, 1.045004, 7.0], [0.0, 0.0, 8.740766], [-0.0, 2.090008, 9.190766], [0.0, 0.0, 10.890766], [-0.0, 2.090008, 11.340766], [1.81, 1.045004, 13.081532]]}, "relaxed": {"symbols": ["Cl", "Hf", "N", "N", "Hf", "Cl"], "cell": [[3.563949, 0.0, 0.0], [-1.781974, 3.08647, 0.0], [0.0, 0.0, 20.210818]], "positions": [[1.781974, 1.028823, 7.0], [0.0, -0.0, 8.801975], [0.0, 2.057647, 9.250031], [0.0, -0.0, 10.960787], [0.0, 2.057647, 11.408844], [1.781974, 1.028823, 13.210818]]}}, "second": {"name": "Mo0.25W0.75Se2", "formula": "MoW3Se8", "structure_type": "trigonal prisms, with the metals ordered in a 2×2 cell", "edges_against_the_facing_vacuum_eV": {"r2SCAN": {"valence": -5.37, "conduction": -3.743}, "HSE06": {"valence": -5.562, "conduction": -3.591}, "HSE06_with_spin_orbit_shift": {"valence": -5.36, "conduction": -3.618}}, "edges_in_this_cell's_zone": ["K", "K"], "gap_eV": 1.741, "least_direct_gap_eV": 1.741, "vacuum_rise_from_far_to_facing_side_eV": -0.0, "before_relaxing": {"symbols": ["Se", "Mo", "Se", "Se", "W", "Se", "Se", "W", "Se", "Se", "W", "Se"], "cell": [[6.7072, 0.0, 0.0], [-3.3536, 5.808606, 0.0], [0.0, 0.0, 17.349461]], "positions": [[-0.0, 1.936202, 7.0], [0.0, 0.0, 8.674731], [-0.0, 1.936202, 10.349461], [-1.6768, 4.840505, 7.0], [-1.6768, 2.904303, 8.674731], [-1.6768, 4.840505, 10.349461], [3.3536, 1.936202, 7.0], [3.3536, 0.0, 8.674731], [3.3536, 1.936202, 10.349461], [1.6768, 4.840505, 7.0], [1.6768, 2.904303, 8.674731], [1.6768, 4.840505, 10.349461]]}, "relaxed": {"symbols": ["Se", "Mo", "Se", "Se", "W", "Se", "Se", "W", "Se", "Se", "W", "Se"], "cell": [[6.612208, 0.0, 0.0], [-3.306104, 5.72634, 0.0], [0.0, 0.0, 17.330514]], "positions": [[-0.0, 1.909514, 7.0], [-0.0, 0.0, 8.665257], [-0.0, 1.909514, 10.330514], [-1.652416, 4.771583, 7.0], [-1.647469, 2.866394, 8.665257], [-1.652416, 4.771583, 10.330514], [3.306104, 1.90878, 7.003111], [-0.0, 5.719893, 8.665257], [3.306104, 1.90878, 10.327403], [1.652416, 4.771583, 7.0], [1.647469, 2.866394, 8.665257], [1.652416, 4.771583, 10.330514]]}}, "alignment": "type II, with electrons in HfNCl and holes in Mo₀.₂₅W₀.₇₅Se₂, 1.24 eV apart", "barriers_from_first_into_second_eV": {"electron": 0.504, "hole": -2.135}, "stack": {"principal_strains": [[0.0147, 0.0147], [-0.0141, -0.0141]], "spacing_A": 3.497, "rigid_binding_meV_per_A2": 14.75, "rise_of_second_sheet_by_the_dipole_eV": 0.074, "before_relaxing": {"symbols": ["Cl", "Hf", "N", "N", "Hf", "Cl", "Cl", "Hf", "N", "N", "Hf", "Cl", "Cl", "Hf", "N", "N", "Hf", "Cl", "Cl", "Hf", "N", "N", "Hf", "Cl", "Cl", "Hf", "N", "N", "Hf", "Cl", "Cl", "Hf", "N", "N", "Hf", "Cl", "Cl", "Hf", "N", "N", "Hf", "Cl", "Cl", "Hf", "N", "N", "Hf", "Cl", "Cl", "Hf", "N", "N", "Hf", "Cl", "Cl", "Hf", "N", "N", "Hf", "Cl", "Cl", "Hf", "N", "N", "Hf", "Cl", "Cl", "Hf", "N", "N", "Hf", "Cl", "Cl", "Hf", "N", "N", "Hf", "Cl", "Se", "Mo", "Se", "Se", "W", "Se", "Se", "W", "Se", "Se", "W", "Se", "Se", "Mo", "Se", "Se", "W", "Se", "Se", "W", "Se", "Se", "W", "Se", "Se", "Mo", "Se", "Se", "W", "Se", "Se", "W", "Se", "Se", "W", "Se", "Se", "Mo", "Se", "Se", "W", "Se", "Se", "W", "Se", "Se", "W", "Se"], "cell": [[13.038551, 0.0, 0.0], [-6.519275, 11.291718, 0.0], [0.0, 0.0, 26.817332]], "positions": [[-3.510378, 8.396406, 7.0], [-3.008896, 10.423124, 8.801975], [-1.504447, 8.975468, 9.250031], [-3.008896, 10.423124, 10.960787], [-1.504447, 8.975468, 11.408844], [-3.510378, 8.396406, 13.210818], [1e-06, 7.527813, 7.0], [0.501483, 9.55453, 8.801975], [2.005932, 8.106874, 9.250031], [0.501483, 9.55453, 10.960787], [2.005932, 8.106874, 11.408844], [1e-06, 7.527813, 13.210818], [3.51038, 6.659219, 7.0], [4.011863, 8.685937, 8.801975], [5.516311, 7.238281, 9.250031], [4.011863, 8.685937, 10.960787], [5.516311, 7.238281, 11.408844], [3.51038, 6.659219, 13.210818], [7.020759, 5.790625, 7.0], [7.522242, 7.817343, 8.801975], [9.02669, 6.369687, 9.250031], [7.522242, 7.817343, 10.960787], [9.02669, 6.369687, 11.408844], [7.020759, 5.790625, 13.210818], [-2.507413, 4.922032, 7.0], [-2.005931, 6.948749, 8.801975], [-0.501482, 5.501093, 9.250031], [-2.005931, 6.948749, 10.960787], [-0.501482, 5.501093, 11.408844], [-2.507413, 4.922032, 13.210818], [1.002966, 4.053438, 7.0], [1.504449, 6.080156, 8.801975], [3.008897, 4.6325, 9.250031], [1.504449, 6.080156, 10.960787], [3.008897, 4.6325, 11.408844], [1.002966, 4.053438, 13.210818], [4.513345, 3.184844, 7.0], [5.014828, 5.211562, 8.801975], [6.519276, 3.763906, 9.250031], [5.014828, 5.211562, 10.960787], [6.519276, 3.763906, 11.408844], [4.513345, 3.184844, 13.210818], [8.023724, 2.316251, 7.0], [8.525207, 4.342968, 8.801975], [10.029656, 2.895312, 9.250031], [8.525207, 4.342968, 10.960787], [10.029656, 2.895312, 11.408844], [8.023724, 2.316251, 13.210818], [11.534104, 1.447657, 7.0], [-1.002965, 3.474375, 8.801975], [0.501483, 2.026719, 9.250031], [-1.002965, 3.474375, 10.960787], [0.501483, 2.026719, 11.408844], [11.534104, 1.447657, 13.210818], [2.005931, 0.579063, 7.0], [2.507414, 2.605781, 8.801975], [4.011863, 1.158125, 9.250031], [2.507414, 2.605781, 10.960787], [4.011863, 1.158125, 11.408844], [2.005931, 0.579063, 13.210818], [-1.002965, 11.002187, 7.0], [6.017793, 1.737187, 8.801975], [7.522242, 0.289531, 9.250031], [6.017793, 1.737187, 10.960787], [7.522242, 0.289531, 11.408844], [-1.002965, 11.002187, 13.210818], [2.507415, 10.133594, 7.0], [9.528172, 0.868594, 8.801975], [4.513346, 10.712655, 9.250031], [9.528172, 0.868594, 10.960787], [4.513346, 10.712655, 11.408844], [2.507415, 10.133594, 13.210818], [6.017794, 9.265, 7.0], [0.0, 0.0, 8.801975], [-5.014826, 9.844062, 9.250031], [0.0, 0.0, 10.960787], [-5.014826, 9.844062, 11.408844], [6.017794, 9.265, 13.210818], [-1.319192, 4.874521, 19.817332], [-2.949638, 5.815859, 18.152075], [-1.319192, 4.874521, 16.486818], [1.939192, 4.87452, 19.817332], [0.310001, 5.809502, 18.152075], [1.939192, 4.87452, 16.486818], [10.088914, 2.051953, 19.814221], [1.934314, 2.996108, 18.152075], [10.088914, 2.051953, 16.489929], [0.31, 2.052677, 19.817332], [-1.314314, 2.996107, 18.152075], [0.31, 2.052677, 16.486818], [5.200084, 4.874521, 19.817332], [3.569638, 5.815859, 18.152075], [5.200084, 4.874521, 16.486818], [8.458468, 4.87452, 19.817332], [6.829277, 5.809502, 18.152075], [8.458468, 4.87452, 16.486818], [3.569638, 2.051953, 19.814221], [8.45359, 2.996108, 18.152075], [3.569638, 2.051953, 16.489929], [6.829276, 2.052677, 19.817332], [5.204962, 2.996107, 18.152075], [6.829276, 2.052677, 16.486818], [-4.578829, 10.520379, 19.817332], [0.31, 0.17, 18.152075], [-4.578829, 10.520379, 16.486818], [-1.320445, 10.520379, 19.817332], [-2.949637, 11.455361, 18.152075], [-1.320445, 10.520379, 16.486818], [6.829276, 7.697812, 19.814221], [-1.325323, 8.641967, 18.152075], [6.829276, 7.697812, 16.489929], [-2.949637, 7.698536, 19.817332], [-4.573951, 8.641966, 18.152075], [-2.949637, 7.698536, 16.486818], [1.940446, 10.520379, 19.817332], [6.829276, 0.17, 18.152075], [1.940446, 10.520379, 16.486818], [5.198831, 10.520379, 19.817332], [3.569639, 11.455361, 18.152075], [5.198831, 10.520379, 16.486818], [0.31, 7.697812, 19.814221], [5.193953, 8.641967, 18.152075], [0.31, 7.697812, 16.489929], [3.569639, 7.698536, 19.817332], [1.945325, 8.641966, 18.152075], [3.569639, 7.698536, 16.486818]]}, "relaxed": {"symbols": ["Cl", "Hf", "N", "N", "Hf", "Cl", "Cl", "Hf", "N", "N", "Hf", "Cl", "Cl", "Hf", "N", "N", "Hf", "Cl", "Cl", "Hf", "N", "N", "Hf", "Cl", "Cl", "Hf", "N", "N", "Hf", "Cl", "Cl", "Hf", "N", "N", "Hf", "Cl", "Cl", "Hf", "N", "N", "Hf", "Cl", "Cl", "Hf", "N", "N", "Hf", "Cl", "Cl", "Hf", "N", "N", "Hf", "Cl", "Cl", "Hf", "N", "N", "Hf", "Cl", "Cl", "Hf", "N", "N", "Hf", "Cl", "Cl", "Hf", "N", "N", "Hf", "Cl", "Cl", "Hf", "N", "N", "Hf", "Cl", "Se", "Mo", "Se", "Se", "W", "Se", "Se", "W", "Se", "Se", "W", "Se", "Se", "Mo", "Se", "Se", "W", "Se", "Se", "W", "Se", "Se", "W", "Se", "Se", "Mo", "Se", "Se", "W", "Se", "Se", "W", "Se", "Se", "W", "Se", "Se", "Mo", "Se", "Se", "W", "Se", "Se", "W", "Se", "Se", "W", "Se"], "cell": [[13.038551, 0.0, 0.0], [-6.519275, 11.291718, 0.0], [0.0, 0.0, 27.009672]], "positions": [[-3.510293, 8.396237, 7.000001], [-3.00911, 10.423803, 8.788034], [-1.504231, 8.976023, 9.220105], [-3.009014, 10.424612, 10.925368], [-1.504669, 8.975782, 11.355201], [-3.515195, 8.403408, 13.140142], [7.9e-05, 7.527902, 7.002371], [0.501954, 9.554725, 8.787981], [2.006577, 8.106136, 9.220148], [0.502203, 9.554644, 10.925247], [2.006699, 8.106351, 11.355769], [-0.004115, 7.526135, 13.133682], [3.511436, 6.660002, 7.002036], [4.012731, 8.685513, 8.788079], [5.516742, 7.23811, 9.220608], [4.013332, 8.68446, 10.925524], [5.516939, 7.237786, 11.358821], [3.510422, 6.652132, 13.144488], [7.01896, 5.790382, 7.00082], [7.5221, 7.817194, 8.788133], [9.026513, 6.369111, 9.220028], [7.52218, 7.816844, 10.925582], [9.025876, 6.369063, 11.358037], [7.017927, 5.790723, 13.149416], [-2.507289, 4.920734, 7.001852], [-2.006629, 6.948575, 8.788157], [-0.50232, 5.500971, 9.220518], [-2.00752, 6.948705, 10.925753], [-0.502268, 5.500766, 11.357066], [-2.512857, 4.922818, 13.146257], [1.003306, 4.053517, 7.000041], [1.504543, 6.079499, 8.788346], [3.009552, 4.633002, 9.220281], [1.504374, 6.07906, 10.925998], [3.00968, 4.632809, 11.358344], [0.998672, 4.050312, 13.144569], [4.514605, 3.183437, 7.000929], [5.015365, 5.211781, 8.788399], [6.519381, 3.764257, 9.220613], [5.015545, 5.21139, 10.926172], [6.519342, 3.764526, 11.358979], [4.517437, 3.184389, 13.14771], [8.024421, 2.317989, 7.000942], [8.525025, 4.342718, 8.788411], [10.029493, 2.895274, 9.220844], [8.524557, 4.343254, 10.926179], [10.029148, 2.895321, 11.358918], [8.03076, 2.319494, 13.145339], [11.534774, 1.447081, 7.00083], [-1.003391, 3.474089, 8.788472], [0.501347, 2.027052, 9.220935], [-1.004138, 3.474069, 10.926297], [0.501396, 2.027084, 11.359316], [11.535825, 1.446763, 13.147979], [2.005059, 0.579018, 7.001], [2.507403, 2.606136, 8.788432], [4.011839, 1.158683, 9.220622], [2.507541, 2.606893, 10.926144], [4.011998, 1.159139, 11.357759], [2.006689, 0.583219, 13.14629], [-1.004, 11.002754, 7.002111], [6.017602, 1.738156, 8.788291], [7.521858, 0.289987, 9.219893], [6.018396, 1.738967, 10.925912], [7.522231, 0.29034, 11.356073], [-0.999186, 11.00823, 13.136471], [2.507284, 10.133883, 7.0], [9.528617, 0.868911, 8.788221], [4.513534, 10.712267, 9.220514], [9.528619, 0.868527, 10.925681], [4.513733, 10.712115, 11.35818], [2.51295, 10.129149, 13.136977], [6.018294, 9.265947, 7.000953], [0.00021, 0.000144, 8.78922], [-5.01453, 9.844064, 9.220475], [-6.518979, 11.291687, 10.92827], [-5.014534, 9.843885, 11.35829], [6.01767, 9.263184, 13.146881], [-1.319789, 4.872806, 20.00586], [-2.948257, 5.813137, 18.323295], [-1.314915, 4.875026, 16.639982], [1.943365, 4.87472, 20.005271], [0.312163, 5.808859, 18.326239], [1.943858, 4.878681, 16.63975], [10.088102, 2.05324, 20.000272], [1.933888, 2.995884, 18.320372], [10.08661, 2.052364, 16.640139], [0.30983, 2.051315, 20.00331], [-1.314005, 2.995234, 18.320128], [0.310327, 2.051892, 16.634186], [5.19972, 4.875608, 20.003483], [3.57159, 5.817853, 18.322138], [5.19868, 4.875846, 16.634562], [8.459464, 4.874705, 20.003468], [6.829499, 5.808739, 18.319444], [8.461323, 4.873294, 16.635744], [3.567776, 2.052647, 20.000757], [8.451771, 2.995298, 18.320679], [3.568044, 2.048636, 16.64093], [6.827506, 2.054163, 20.005968], [5.202528, 2.996681, 18.320716], [6.823655, 2.049929, 16.639292], [-4.581916, 10.520071, 20.005129], [0.310236, 0.170172, 18.319716], [-4.579197, 10.515921, 16.637928], [-1.320701, 10.522327, 20.009434], [3.567501, 0.162548, 18.324302], [-1.321036, 10.515771, 16.649007], [6.828538, 7.696501, 20.000154], [-1.325845, 8.639646, 18.33048], [6.830335, 7.697014, 16.639421], [-2.952027, 7.694532, 20.008458], [-4.573785, 8.639887, 18.322369], [-2.945286, 7.692829, 16.644476], [1.939847, 10.523953, 20.009672], [6.826942, 0.171204, 18.327854], [1.934118, 10.522864, 16.647432], [5.201572, 10.522628, 20.004134], [10.088293, 0.16507, 18.32324], [5.19796, 10.522931, 16.636996], [0.310467, 7.696362, 20.007554], [5.194916, 8.6433, 18.321848], [0.312265, 7.699458, 16.654417], [3.572158, 7.697866, 20.007214], [1.945544, 8.644144, 18.329421], [3.56813, 7.703771, 16.642091]]}}, "notes_on_the_results": {"warnings": ["One barrier is too near zero for this method to settle the type of alignment."]}, "run_times": ["r²SCAN+rVV10 relaxation of a free sheet in VASP, on 9×9 k-points (6 atoms): 499 s on 16 vCPUs (AMD EPYC).", "r²SCAN and HSE06 bands of a free sheet in VASP, on 18×18 k-points (6 atoms): 1,221 s on 16 vCPUs (AMD EPYC).", "r²SCAN bands of a free sheet with spin–orbit coupling in VASP, on 36×36 k-points (6 atoms): 380 s on 16 vCPUs (AMD EPYC).", "r²SCAN+rVV10 relaxation of a free sheet in VASP, on 5×5 k-points (12 atoms): 1,247 s on 16 vCPUs (Intel Xeon).", "r²SCAN and HSE06 bands of a free sheet in VASP, on 6×6 k-points (12 atoms): 261 s on 60 vCPUs (Intel Xeon).", "r²SCAN bands of a free sheet with spin–orbit coupling in VASP, on 6×6 k-points (12 atoms): 199 s on 60 vCPUs (Intel Xeon).", "r²SCAN+rVV10 search for the stack's spacing in VASP, on 2×2 k-points (126 atoms): 3,035 s on 60 vCPUs (AMD EPYC).", "r²SCAN+rVV10 relaxation of the stack in VASP, on 2×2 k-points, 2 runs (126 atoms): 2,415 to 3,996 s each on 60 vCPUs (AMD EPYC).", "r²SCAN+rVV10 energy and dipole of the stack in VASP, on 2×2 k-points (126 atoms): 1,846 s on 60 vCPUs (AMD EPYC).", "r²SCAN+rVV10 energy and dipole of the stack's lower sheet in VASP, on 2×2 k-points (78 atoms): 1,158 s on 60 vCPUs (AMD EPYC).", "r²SCAN+rVV10 energy and dipole of the stack's upper sheet in VASP, on 2×2 k-points (48 atoms): 1,106 s on 60 vCPUs (AMD EPYC)."]}